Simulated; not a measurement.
{"property": "capture of carriers at a defect's level", "host": "Hf₀.₅Zr₀.₅O₂ in hafnia's polar orthorhombic form, with Hf and Zr in alternate (001) planes", "formula": "HfZrO4", "space_group": "Pc", "defect": "N on a site of O next to Si on a site of Hf", "symbol": "N_O–Si_Hf", "level": "(0/-1)", "lies_on": "site 4 of O's 4 kinds (2 Hf and 2 Zr at a mean 2.19 Å in the crystal)", "method": "Every value is calculated by DFT, and not measured, in our plane-wave PAW DFT code. Each is under its method's name: the screened hybrid HSE06; DD-r²SCAN, which is r²SCAN with a share of 1/ε∞ = 0.205 of unscreened exact exchange; the middle-range hybrid HISS; or plain r²SCAN, whose gap is too narrow. The cell has 144 sites, on r²SCAN's lattice, with one mean-value k-point and smooth cutoffs centred on 510 eV (HSE06 and HISS) and 540 eV (DD-r²SCAN and r²SCAN). Each charge's start came from a search of many sites, shapes and spins in r²SCAN and HSE06, on an earlier build. HSE06 relaxed those starts. To find two states that a downhill path joins, one charge's structure is then given the other charge and relaxed. Each method relaxed both states at those spins, and followed each along the line through the minima, with closed shells kept unpolarised. Lower electronic states were searched for at both minima's structures, and not at the other points. The points take a looser SCF tolerance than the default, which moved a test's energy by under 0.2 meV. Where the carrier leaves its orbital on the defect, the difference of the two curves is extended as a straight line. Levels have Kumagai and Oba's correction (Phys. Rev. B 89, 195205), and count from that method's own band edges. The ions beyond the cell are added, as a second vibration that a point charge displaces, to the relaxation energies, Huang–Rhys factors, light, barriers and cross-sections. Cross-sections follow Alkauskas, Yan and Van de Walle (Phys. Rev. B 90, 075202), on each method's anharmonic curves. All take HSE06's electron–phonon coupling with the bands within 26 meV of the edge, uncorrected for the cell's charge, and a point charge's Sommerfeld factor at HSE06's harmonic mean mass. That analysis is by our own code. There is no spin–orbit coupling, dispersion term, vibrational entropy or narrowing of the gap by vibrations.", "lab_check": {"result": "This kind missed most of the marks that were set before it was compared with measurements. Only its levels passed. The figures are HSE06's, mostly for Si, Ge and GaN, and no gate oxide or silicon nitride was checked.", "levels": "Passed in HSE06 and DD-r²SCAN, and missed in the other two. 55 of 57 were found, and missed by 0.13 eV on average (10% of the gap), and by up to 0.67. DD-r²SCAN's missed by 0.13, HISS's by 0.18 and r²SCAN's by 0.28. Differences within a host missed by 0.14 eV, which is 90% of their mean size, though those over 0.2 eV had the right sign in 93% of pairs. The only three in oxides (Ga₂O₃ and ZnO) were all about 0.4 eV too shallow (34 to 71% of their depth). HSE06's gaps of GaN and AlN are 8% too narrow, and the other hybrids' 5 to 16% too wide. Oxides' gaps may be further off.", "relaxation_energies": "Missed. 20 were too large by 0.17 eV on average (53% of the measured mean), as an offset and not a factor, and the other hybrids' were larger still. In GaN about 0.07 eV of that comes from how the measured ones are defined. Changes within a host were good to 28%, and those over 0.1 eV had the right sign in 96% of pairs. Ten phonon energies were 37% too low, largely as they leave out the ions beyond the cell.", "light": "Missed. All 16 energies were too low, by 0.45 eV on average (17%; DD-r²SCAN's missed by 12% and HISS's by 11%) and by up to 1.3 in ZnO, though changes over 0.2 eV within a host all had the right sign. Ten widths in GaN were within 11% on average, but their order was unreliable.", "cross_sections": "Missed badly. 30 of 44 got a value. The 16 that release under three times their relaxation energy were off by a median factor of 10, and by up to 10⁵. The other 14 were off by a median factor of about 6,000, and by up to 10¹⁰ or more, nearly all too low, as were all 7 at attractive centres.", "barriers": "Missed. The cross-sections' own had a value for only 11, which missed by 0.02 eV on average, or as much as their size. Of the 16 classical barriers on the curves, 8 were under 0.1 eV, and the rest were 0.12 to 2.3 eV. So a high barrier or a small cross-section here doesn't show that the real capture is slow."}, "known_error": "A random sample, of 69 levels of 25 defects, was repeated in HSE06 in a cell about twice as large, at one k-point. In gaps over 2 eV the levels moved by 0.3% of the gap on average, the relaxation energies by 1.5% of their mean and the barriers by 5% of theirs. In narrower gaps those were 1.3%, 7% and 27%, the last mostly in a few cases. Cross-sections typically moved under twofold, but at worst by over 10⁵ (in Ge). By the later, fuller set of those repeats, about one in nine distances between the minima, and one in seven Huang–Rhys factors, moved by 10% or more. Searching 26 crossings in all coordinates changed their barriers by about 20% of their mean, and lowered 5 by over 0.1 eV. In a small cell, VASP's HSE06 repeated 172 sums of the two relaxation energies to 0.3% of their mean in the wider gaps, and to 0.5% in the narrower. In one more it ended in another electronic state, and was 55% higher. A barrier that rests on an extended curve is rough. Searching 61 defects again, with three times the random moves, found a lower state at 7 of their 183 stable charges (4%).", "definitions": "Q is the mass-weighted distance along the straight line from the higher charge's minimum (x = 0) to the lower's (x = 1). A charge's relaxation energy is its energy at the other's structure above its own minimum. Its phonon energy is from the cell's curvature along Q about that minimum, and its Huang–Rhys factor counts the phonons in its relaxation. A barrier on the curves is the least classical energy at which the two states meet, with the carrier at its band's edge. Tunnelling or a crossing off the line can make a real activation energy far lower, and a repulsive centre's field adds to it. Marcus's is (released − λ)²/4λ, for the mean relaxation energy λ, where the two are within twofold. A capture is inverted if it releases more than the final charge's relaxation energy. Light's energies are vertical ones, between the level and that band's edge. They're given where they lie in the gap and both charges keep the carrier on the defect, and don't show that it glows. A width is at half height, for a Gaussian. It takes one vibration along the line for all those in the cell, and so is narrower than they would give wherever soft and stiff ones both take part. A cross-section is for direct capture by many phonons alone, into one final structure, and is the coefficient over √(3kT/m), with the density-of-states mass. It leaves out capture through excited or hydrogen-like states, other vibrations, Auger capture and light, so a real one can be far larger. The carrier is taken to be in its band, though many oxides trap holes by themselves. A host's atom between the sites, with an empty site beside it, has sometimes just swung aside by about 1 Å, with its bonds whole. A small v is a vacancy.", "notes_with_values_in_HSE06_unless_they_name_another_method": ["In this host HSE06 traps a hole with no defect, about 0.35 eV from its band's edge. So a defect binds one only by as much as its level is deeper than that.", "Some of these results are doubtful; see the notes after them."], "band_gap_eV": {"HSE06": 5.62, "DD-r²SCAN": 6.33, "HISS": 6.49, "r²SCAN": 4.47}, "level_above_valence_band_eV": {"HSE06": 1.28, "DD-r²SCAN": 1.7, "HISS": 1.86, "r²SCAN": 0.64}, "distance_between_the_minima_u½Å": {"HSE06": 2.83, "DD-r²SCAN": 2.85, "HISS": 2.88, "r²SCAN": 2.71}, "longest_move_of_an_atom_Å": {"HSE06": 0.16, "DD-r²SCAN": 0.15, "HISS": 0.16, "r²SCAN": 0.16}, "part_of_each_relaxation_energy_from_ions_beyond_the_cell_eV": 0.29, "states": [{"charge": 0, "net_spin_μB": 1, "structure_in_HSE06": "One N lies on a 4-fold site of O, with 1 Si at 1.71 Å, 1 Hf at 2.31 Å, 2 Zr at 2.31 to 2.47 Å and 7 O at 2.40 to 2.79 Å. One Si lies between the sites, with 3 O at 1.61 to 1.71 Å, 1 N at 1.71 Å and 1 Zr at 2.91 Å. A 7-fold site of Hf is empty, 1.92 Å from the N and 1.30 Å from the Si. Those two atoms are 1.71 Å apart.", "relaxation_is_a_rough_one_from_an_extended_curve_in": "r²SCAN", "relaxation_energy_eV": {"HSE06": 1.15, "DD-r²SCAN": 1.22, "HISS": 1.34, "r²SCAN": 0.91}, "phonon_energy_meV": {"HSE06": 31, "DD-r²SCAN": 31, "HISS": 32, "r²SCAN": 29}, "Huang_Rhys_factor": {"HSE06": 31.0, "DD-r²SCAN": 33.0, "HISS": 36.0, "r²SCAN": 25.0}}, {"charge": -1, "net_spin_μB": 0, "structure_in_HSE06": "One N lies on a 4-fold site of O, with 1 Si at 1.67 Å, 2 Zr at 2.20 to 2.26 Å, 1 Hf at 2.23 Å and 7 O at 2.57 to 2.82 Å. A 7-fold site of Hf is empty, 2.05 Å from the N and 1.32 Å from the Si. Those two atoms are 1.67 Å apart.", "relaxation_energy_eV": {"HSE06": 1.32, "DD-r²SCAN": 1.36, "HISS": 1.44, "r²SCAN": 1.19}, "phonon_energy_meV": {"HSE06": 34, "DD-r²SCAN": 34, "HISS": 35, "r²SCAN": 33}, "Huang_Rhys_factor": {"HSE06": 34.0, "DD-r²SCAN": 35.0, "HISS": 36.0, "r²SCAN": 31.0}}], "electron_capture": {"reaction": "N_O–Si_Hf(0) + e⁻ → N_O–Si_Hf(-1)", "centre": "neutral", "energy_released_eV": {"HSE06": 4.34, "DD-r²SCAN": 4.63, "HISS": 4.63, "r²SCAN": 3.82}, "Marcus's_barrier_eV": {"HSE06": 1.95, "DD-r²SCAN": 2.15, "HISS": 1.89, "r²SCAN": 1.83}, "emitted_light_eV": {"HSE06": 3.02, "DD-r²SCAN": 3.27, "HISS": 3.19, "r²SCAN": 2.63}, "its_width_at_0_K_eV": {"HSE06": 0.57, "DD-r²SCAN": 0.58, "HISS": 0.59, "r²SCAN": 0.55}, "absorbed_light_that_frees_the_carrier_eV": {"HSE06": 5.49, "DD-r²SCAN": 5.85, "HISS": 5.97}, "doubts_on_the_cross_section": "In HSE06 the capture releases over three times its relaxation energy, where one vibration gives far too little, and other routes usually take over.", "direct_multiphonon_cross_section_at_300_K_cm²": {"HSE06": "under 1e-24", "DD-r²SCAN": "under 1e-24", "HISS": "under 1e-24", "r²SCAN": "under 1e-24"}, "in_HSE06": {"coupling_eV_per_u½Å": 0.015, "coupling_taken_at": "N_O–Si_Hf(-1)", "Sommerfeld_factor_at_300_K": 1.0}}, "hole_capture": {"reaction": "N_O–Si_Hf(-1) + h⁺ → N_O–Si_Hf(0)", "centre": "attractive", "energy_released_eV": {"HSE06": 1.28, "DD-r²SCAN": 1.7, "HISS": 1.86, "r²SCAN": 0.64}, "barrier_rests_on_an_extended_curve_in": "HSE06, DD-r²SCAN and r²SCAN", "barrier_on_the_curves_eV": {"HSE06": 0.0, "DD-r²SCAN": 0.06, "HISS": 0.06, "r²SCAN": 0.02}, "Marcus's_barrier_eV": {"HSE06": 0.0, "DD-r²SCAN": 0.03, "HISS": 0.04, "r²SCAN": 0.04}, "emitted_light_eV": {"HSE06": 0.13, "DD-r²SCAN": 0.48, "HISS": 0.52}, "absorbed_light_that_frees_the_carrier_eV": {"HSE06": 2.6, "DD-r²SCAN": 3.07, "HISS": 3.31, "r²SCAN": 1.84}, "doubts_on_the_cross_section": "The coupling along the line is very weak, as it is where symmetry forbids it, so other vibrations, or a band just past the edge, may carry the capture. An attractive centre often captures much faster through its hydrogen-like states.", "direct_multiphonon_cross_section_at_300_K_cm²": {"HSE06": 9.9e-16, "DD-r²SCAN": 2.6e-16, "HISS": 2.2e-16, "r²SCAN": 4.6e-16}, "its_range_among_the_hybrids_in_decades": 0.7, "in_HSE06": {"coupling_eV_per_u½Å": 0.0021, "coupling_taken_at": "N_O–Si_Hf(0)", "Sommerfeld_factor_at_300_K": 9.0, "coefficient_at_300_K_cm³_per_s": 7.3e-09, "cross_section_cm²": {"150 K": 2.1e-15, "450 K": 6.1e-16}, "its_activation_energy_near_300_K_eV": -0.03}}, "agreement_between_methods": {"the_level_lies": {"in the gap's lower half": "HSE06, DD-r²SCAN, HISS and r²SCAN"}, "the_lower_barrier_on_the_curves_is": {"the hole's": "HSE06, DD-r²SCAN, HISS and r²SCAN"}, "the_electron's_capture_is": {"inverted": "HSE06, DD-r²SCAN, HISS and r²SCAN"}, "the_hole's_capture_is": {"inverted": "HSE06, DD-r²SCAN and HISS", "not inverted": "r²SCAN"}, "range_of_λ_among_the_hybrids_as_percent_of_its_mean": 12}, "atoms_in_HSE06": {"orbital_that_takes_the_carrier": "By Löwdin's projections at x = 0.5 and one k-point, which can make like atoms differ, it has 56% on N1 (mostly p), 12% on O6 (mostly p) and 6% on O8 (mostly p), and 2% on the half of the atoms that is furthest from the defect.", "bonds_and_near_distances_that_change_most_Å_from_0_to_-1": ["Zr2–N1 2.472 → 2.265", "Zr2–Si1 3.066 → 2.940", "Zr1–N1 2.310 → 2.204", "Hf2–O8 2.215 → 2.131", "Hf1–N1 2.307 → 2.227", "O6–Zr3 2.167 → 2.099"], "columns": "atom | place at x = 0, in Å from the defect's middle | move to x = 1, in Å | moments at x = 0 and 1, in μB | Bader charges likewise", "nearest_atoms": ["N1 | -0.63 0.82 0.46 | -0.09 0.01 0.12 | 0.60 0.00 | -1.57 -2.02", "Si1 | -0.07 -0.77 0.15 | -0.05 0.07 0.04 | 0.04 0.00 | 3.25 3.24", "O2 | 1.18 -1.13 1.13 | -0.01 0.00 -0.01 | 0.01 0.00 | -1.55 -1.55", "O3 | -1.26 -1.61 1.06 | -0.02 -0.02 0.02 | 0.01 0.00 | -1.55 -1.55", "Hf1 | -1.98 2.35 -0.61 | 0.07 -0.08 -0.01 | 0.02 0.00 | 2.76 2.76", "Zr1 | 0.45 2.31 1.86 | -0.07 -0.06 0.00 | 0.02 0.00 | 2.73 2.71", "O5 | 1.93 1.47 -1.97 | -0.01 0.00 -0.01 | 0.00 0.00 | -1.34 -1.35", "O6 | -1.01 1.08 -1.89 | -0.03 0.04 -0.15 | 0.15 0.00 | -1.26 -1.32", "O7 | 2.06 1.41 0.77 | -0.02 -0.02 -0.01 | 0.00 0.00 | -1.33 -1.33", "Zr2 | -2.41 0.01 1.98 | 0.07 0.06 -0.01 | 0.02 0.00 | 2.71 2.69", "O8 | -0.88 0.93 3.07 | -0.03 0.03 0.15 | 0.06 0.00 | -1.38 -1.39", "O9 | -1.39 3.27 1.19 | 0.00 0.02 -0.01 | 0.00 0.00 | -1.37 -1.37", "Zr3 | 0.41 2.25 -3.05 | -0.01 -0.01 -0.04 | 0.00 0.00 | 2.75 2.75", "Hf2 | -1.89 2.33 4.45 | -0.01 0.02 0.04 | 0.00 0.00 | 2.78 2.77"]}, "curves_in_HSE06": {"columns": "x | Q in u½Å | the cell's energy in eV above its own minimum, of N_O–Si_Hf(0) | of N_O–Si_Hf(-1). Brackets mark a point that the curve leaves out, as one charge's electrons are changing their state there or before it, and a dash one that wasn't obtained.", "points": ["-1.67 | -4.73 | 2.598 | 6.873", "-1.23 | -3.48 | 1.401 | 4.920", "-0.81 | -2.29 | 0.602 | 3.293", "-0.39 | -1.12 | 0.143 | 1.989", "0.00 | 0.00 | 0.000 | 1.037", "0.25 | 0.71 | 0.057 | 0.589", "0.50 | 1.42 | 0.224 | 0.264", "0.75 | 2.12 | 0.497 | 0.067", "1.00 | 2.83 | 0.861 | 0.000", "1.36 | 3.86 | (1.259) | 0.145", "1.74 | 4.91 | – | 0.608", "2.11 | 5.96 | – | 1.411", "2.49 | 7.04 | – | 2.615"]}, "host_crystal": {"primitive_cell_Å": ["0.0000 5.0511 0.0000", "-0.0077 0.0000 5.0781", "5.2654 0.0000 -0.0080"], "supercell_matrix": [[-2, 1, -1], [1, -2, -1], [-1, -2, 1]], "nearest_image_Å": 12.5, "means_over_directions_in_r²SCAN": {"optical_permittivity": 4.88, "static_permittivity": 23.6, "mean_longitudinal_optical_phonon_meV": 83}, "masses_of_one_band_and_valley_in_HSE06": {"electron": {"density_of_states": 1.8, "harmonic_mean": 1.8}, "hole": {"density_of_states": 2.5, "harmonic_mean": 1.7}}}, "notes_on_the_results": {"notes_with_values_in_HSE06_unless_they_name_another_method": ["This N_O–Si_Hf(0) lies 0.50 eV above the lowest that was found at that charge, which lies on site 2 of O's 4 kinds (2 Hf and 1 Zr at a mean 2.11 Å in the crystal).", "In N_O–Si_Hf(0), Si has left its site.", "N_O–Si_Hf(0) is never the lowest charge (a negative U), by at least 0.43 eV: +2 and -1 are equal at 2.20 eV from the valence band's edge, though their lowest states and its own aren't all on one kind of site.", "In N_O–Si_Hf(-1), Si has left its site."]}, "run_times": ["HSE06 relaxation and search for lower electronic states in our DFT code, 4 runs (144 atoms): 31 to 45 s each on one H100.", "HSE06 in our DFT code: both charges' relaxations, the points of both curves, and the searches for lower electronic states (144 atoms): 230 s on one H100.", "HSE06 relaxation of the perfect supercell, and band edges in the primitive cell, in our DFT code (144 atoms): 24 s on one H200.", "HSE06 electron–phonon couplings with the band edges in our DFT code (144 atoms): 149 s on one H100.", "DD-r²SCAN in our DFT code: both charges' relaxations, the points of both curves, and the searches for lower electronic states (144 atoms): 258 s on one H100.", "DD-r²SCAN relaxation of the perfect supercell, and band edges in the primitive cell, in our DFT code (144 atoms): 24 s on one H200.", "HISS in our DFT code: both charges' relaxations, the points of both curves, and the searches for lower electronic states (144 atoms): 366 s on one H100.", "HISS relaxation of the perfect supercell, and band edges in the primitive cell, in our DFT code (144 atoms): 34 s on one H200.", "r²SCAN in our DFT code: both charges' relaxations, the points of both curves, and the searches for lower electronic states (144 atoms): 827 s on 32 vCPUs (Intel Xeon 6975P-C).", "r²SCAN relaxation of the perfect supercell, and band edges in the primitive cell, in our DFT code (144 atoms): 17 s on 32 vCPUs (AMD EPYC)."]}